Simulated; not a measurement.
{"material": "TiCu on O-terminated diamond(111)", "family": "contacts to diamond", "design": {"semiconductor": "diamond", "face": "(111)", "contact": "TiCu", "termination": "O"}, "name": "TiCu on O-terminated diamond(111)", "semiconductor": "diamond", "semiconductor_face": "(111)", "contact": "TiCu", "contact_structure": "relaxed from COD 1524654", "contact_space_group": "P4/nmm", "spin": "none, so any magnetic order is left out", "terminating_element": "O", "segregated_element": null, "method": "Periodic cells of alternating semiconductor and contact, each with two interfaces and its own orientation of the contact, which takes the strain. The learned potential PET-MAD chose each cell's endings and arrangement. Our DFT code then relaxed all but the semiconductor's middle in r²SCAN (PAW, 480 eV). A barrier joins r²SCAN's Fermi level to the bulk's HSE06 band edges through the electrostatic potential in that middle, with spin–orbit coupling in the valence edge. It and the interface energy are means of the cell's two interfaces. The interface energy is against the bulk semiconductor and the strained contact, whose strain energy is the learned potential's, at the chemical potentials given, which are in the middle of any range that is left free, and against the pure element for any added atoms. That with no reservoir has each cell at the potentials that favour it least, of those that the two crystals allow. A relaxation has settled once its forces are under 0.12 eV/Å and the next step promises under 0.03 eV, or once they are under 0.35 eV/Å and two steps have gained under 0.03 eV.", "check_against_measurements": {"summary": "This method failed its comparison with measurements on such contacts. Against published hole barriers of 38 contacts on bare or terminated diamond, it was 0.62 eV off (root mean square), and 0.31 eV too high on average. The difference between two contacts or terminations was 0.66 eV off, which ties with the 0.67 eV of predicting none. Compounds and interface energies are unchecked. That comparison came before terminated faces were made to keep their order, and a rerun of most of those cases was no better. The calculated gap is 5.30 eV, against a measured 5.47 (as quoted by Baumann and Nemanich, Journal of Applied Physics 83, 2072, 1998). So these values are this method's, and aren't known to be a real contact's.", "properties": {}}, "notes": ["the interface energy includes the added atoms' binding, against their own gas or crystal, so it can be negative", "every interface is clean and at 0 K; the search lets the outer 3 to 4 Å of each crystal mix, which for a reactive metal can take up most or all of the contact, as that may be only 11 Å thick", "the search is short and can miss the lowest arrangement, and the barriers have no image lowering or band bending", "the k-mesh is shifted to leave out the zone's centre, so states at a band's very edge aren't sampled; a negative barrier means that the Fermi level lies in the band, and its size is rough", "VASP supplied the band edges' small steps from the k-mesh to the true extrema, and the spin–orbit shift", "each face has one terminating atom for each of its outer atoms, and the search favoured arrangements that keep that layer on it under the contact"], "electron_barrier_eV": 3.22, "hole_barrier_eV": 2.07, "hse06_band_gap_eV": 5.3, "interface_energy_J_per_m2": -6.91, "interface_energy_with_no_reservoir_J_per_m2": -6.91, "values_are": "means over the cells", "cells_without_a_result": 0, "barrier_standard_error_eV": 0.37, "barrier_standard_error_is": "from the 0.52 eV by which such a contact's cells usually scatter", "chemical_potentials_against_the_elements_eV": {"C": 0.0, "Ti": -0.15, "Cu": -0.15}, "cells": [{"contact_face": "(001)", "contact_strains_percent": [-0.5, -4.3], "area_angstrom2": 27.4, "formula": "C110Cu18O10Ti18", "electron_barrier_eV": 3.22, "hole_barrier_eV": 2.08, "interface_energy_J_per_m2": -7.1, "k_mesh": [6, 4, 1], "largest_force_eV_per_angstrom": 0.347, "relaxation_settled": true, "thickest_mixed_layer_angstrom": 0.0, "contact_atoms": 36, "contact_atoms_over_3.6_angstrom_from_the_semiconductors": 30, "structure_from_the_learned_potential": {"lattice_angstrom": [[0.0, 4.361, 0.0], [-6.294, -2.18, 0.0], [0.366, -0.791, 43.123]], "species": ["Cu", "Cu", "Cu", "Cu", "Cu", "Cu", "Ti", "Ti", "Ti", "O", "O", "O", "O", "O", "C", "C", "C", "C", "C", "C", "C", "C", "C", "C", "C", "C", "C", "C", "C", "C", "C", "C", "C", "C", "C", "C", "C", "C", "C", "C", "C", "C", "C", "C", "C", "C", "C", "C", "C", "C", "C", "C", "C", "C", "C", "C", "C", "C", "C", "C", "C", "C", "C", "C", "C", "C", "C", "C", "C", "C", "C", "C", "C", "C", "C", "C", "C", "C", "C", "C", "C", "C", "C", "C", "C", "C", "C", "C", "C", "C", "C", "C", "C", "C", "C", "C", "C", "C", "C", "C", "C", "C", "C", "C", "C", "C", "C", "C", "C", "C", "C", "C", "C", "C", "C", "C", "C", "C", "C", "C", "C", "C", "C", "C", "O", "O", "O", "O", "O", "Ti", "Ti", "Ti", "Cu", "Cu", "Cu", "Cu", "Cu", "Cu", "Ti", "Ti", "Ti", "Ti", "Ti", "Ti", "Cu", "Cu", "Cu", "Cu", "Cu", "Cu", "Ti", "Ti", "Ti", "Ti", "Ti", "Ti"], "cartesian_positions_angstrom": [[-5.047, -1.266, -16.108], [-0.858, 3.401, -16.099], [-2.939, 1.223, -16.1], [-0.817, 1.239, -14.844], [-2.982, -0.943, -14.845], [-5.046, 0.898, -14.84], [-2.879, 1.194, -13.248], [-0.925, 3.38, -13.245], [-5.044, -1.203, -13.199], [-6.259, -2.156, -11.938], [-3.822, 2.206, -11.936], [-2.457, -0.042, -11.929], [-1.329, 2.14, -11.929], [-5.037, 0.043, -11.905], [-2.503, -0.006, -10.529], [-3.788, 2.189, -10.525], [-6.287, -2.173, -10.527], [-1.274, 2.175, -10.531], [-5.038, 0.008, -10.518], [-2.522, 2.907, -10.011], [-0.005, 2.908, -10.021], [-3.776, 0.728, -10.023], [-1.256, 0.729, -10.011], [-5.039, -1.447, -10.005], [-2.521, 2.909, -8.472], [-5.036, -1.453, -8.47], [-0.001, 2.908, -8.476], [-1.258, 0.723, -8.472], [-3.771, 0.726, -8.478], [-3.778, -0.726, -7.958], [-2.518, 1.455, -7.96], [-5.032, 1.454, -7.962], [-6.297, -0.728, -7.959], [-1.258, 3.632, -7.958], [-3.784, -0.724, -6.417], [-2.522, 1.457, -6.42], [-5.039, 1.456, -6.42], [-6.3, -0.725, -6.417], [-1.266, 3.636, -6.417], [-6.3, 2.181, -5.907], [-1.264, 2.182, -5.903], [-2.525, 0.004, -5.906], [-3.781, 2.183, -5.902], [-5.042, 0.004, -5.902], [-1.259, 2.184, -4.364], [-0.004, -0.001, -4.367], [-2.518, -0.003, -4.367], [-3.779, 2.183, -4.363], [-5.036, -0.001, -4.364], [-5.04, -1.454, -3.853], [-2.52, 2.905, -3.852], [-3.778, 0.728, -3.855], [0.001, 2.907, -3.854], [-1.261, 0.73, -3.855], [-5.036, -1.454, -2.313], [-2.518, 2.907, -2.313], [-3.777, 0.727, -2.313], [0.0, 2.907, -2.313], [-1.259, 0.727, -2.313], [-3.777, -0.727, -1.799], [-1.259, 3.634, -1.799], [-2.518, 1.454, -1.799], [-5.036, 1.454, -1.799], [0.0, 1.454, -1.799], [-3.777, -0.727, -0.257], [-1.259, 3.634, -0.257], [-2.518, 1.454, -0.257], [-5.036, 1.454, -0.257], [0.0, 1.454, -0.257], [-2.518, 0.0, 0.257], [0.0, 4.361, 0.257], [-1.259, 2.18, 0.257], [-3.777, 2.18, 0.257], [-5.036, 0.0, 0.257], [-2.518, 0.0, 1.799], [0.0, 4.361, 1.799], [-1.259, 2.18, 1.799], [-3.777, 2.18, 1.799], [-5.036, 0.0, 1.799], [-1.259, 0.727, 2.313], [-5.036, -1.454, 2.313], [0.0, 2.907, 2.313], [-2.518, 2.907, 2.313], [-3.777, 0.727, 2.313], [-1.259, 0.727, 3.855], [-5.036, -1.456, 3.854], [-0.002, 2.909, 3.853], [-2.52, 2.903, 3.853], [-3.777, 0.726, 3.854], [-2.518, 1.452, 4.366], [-1.262, 3.634, 4.365], [-6.294, -0.725, 4.363], [-5.037, 1.452, 4.366], [-3.777, -0.728, 4.366], [-6.292, -0.727, 5.902], [-1.256, 3.634, 5.904], [-5.035, 1.451, 5.903], [-2.518, 1.454, 5.904], [-3.774, -0.728, 5.907], [-5.034, -0.001, 6.415], [-3.778, 2.177, 6.417], [-6.291, -2.18, 6.418], [-2.514, 0.001, 6.418], [-1.257, 2.179, 6.415], [-6.297, 2.18, 7.96], [-3.776, 2.178, 7.956], [-5.036, -0.006, 7.956], [-2.519, -0.002, 7.961], [-1.257, 2.18, 7.956], [-6.294, 0.725, 8.474], [-5.032, -1.458, 8.472], [-2.519, 2.905, 8.469], [-3.78, 0.725, 8.473], [-1.259, 0.728, 8.475], [-2.519, 2.905, 10.006], [-0.006, 2.905, 10.013], [-5.034, -1.456, 10.009], [-3.784, 0.724, 10.019], [-1.255, 0.723, 10.019], [-2.516, 1.446, 10.513], [-5.054, 1.461, 10.528], [-3.773, -0.734, 10.527], [-1.269, 3.626, 10.531], [-6.277, -0.722, 10.532], [-2.508, 1.411, 11.903], [-5.097, 1.494, 11.927], [-6.226, -0.689, 11.933], [-1.31, 3.599, 11.94], [-3.749, -0.75, 11.939], [-2.565, 2.648, 13.205], [-4.755, 0.24, 13.233], [-0.423, 0.272, 13.258], [-2.586, 0.539, 14.843], [-4.646, 2.352, 14.852], [-0.508, 2.43, 14.85], [-4.684, 0.184, 16.105], [-0.477, 0.262, 16.109], [-2.581, 2.703, 16.116], [-0.483, 2.485, 17.646], [-4.676, 2.458, 17.647], [-2.582, 0.388, 17.647], [-4.68, 0.293, 19.42], [-2.582, 2.54, 19.421], [-0.484, 0.321, 19.42], [-0.482, 2.512, 20.914], [-4.679, 2.443, 20.915], [-2.581, 0.386, 20.915], [-4.679, 0.26, 22.213], [-2.582, 2.564, 22.214], [-0.484, 0.339, 22.214], [-0.483, 2.518, 23.707], [-4.68, 2.468, 23.706], [-2.582, 0.352, 23.708], [-4.681, 0.262, 25.48], [-2.586, 2.542, 25.481], [-0.482, 0.357, 25.48]]}, "structure_relaxed_in_r2scan": {"lattice_angstrom": [[0.0, 4.361, 0.0], [-6.294, -2.18, 0.0], [0.375, -0.802, 43.206]], "species": ["Cu", "Cu", "Cu", "Cu", "Cu", "Cu", "Ti", "Ti", "Ti", "O", "O", "O", "O", "O", "C", "C", "C", "C", "C", "C", "C", "C", "C", "C", "C", "C", "C", "C", "C", "C", "C", "C", "C", "C", "C", "C", "C", "C", "C", "C", "C", "C", "C", "C", "C", "C", "C", "C", "C", "C", "C", "C", "C", "C", "C", "C", "C", "C", "C", "C", "C", "C", "C", "C", "C", "C", "C", "C", "C", "C", "C", "C", "C", "C", "C", "C", "C", "C", "C", "C", "C", "C", "C", "C", "C", "C", "C", "C", "C", "C", "C", "C", "C", "C", "C", "C", "C", "C", "C", "C", "C", "C", "C", "C", "C", "C", "C", "C", "C", "C", "C", "C", "C", "C", "C", "C", "C", "C", "C", "C", "C", "C", "C", "C", "O", "O", "O", "O", "O", "Ti", "Ti", "Ti", "Cu", "Cu", "Cu", "Cu", "Cu", "Cu", "Ti", "Ti", "Ti", "Ti", "Ti", "Ti", "Cu", "Cu", "Cu", "Cu", "Cu", "Cu", "Ti", "Ti", "Ti", "Ti", "Ti", "Ti"], "cartesian_positions_angstrom": [[-5.046, -1.158, -16.152], [-0.86, 3.355, -16.146], [-2.946, 1.174, -16.146], [-0.826, 1.179, -14.854], [-2.975, -1.005, -14.858], [-5.05, 1.02, -14.838], [-2.876, 1.2, -13.26], [-0.925, 3.383, -13.263], [-5.047, -1.222, -13.214], [-6.264, -2.162, -11.932], [-3.82, 2.202, -11.929], [-2.46, -0.04, -11.927], [-1.326, 2.139, -11.932], [-5.039, 0.042, -11.909], [-2.501, -0.003, -10.536], [-3.786, 2.186, -10.531], [-6.292, -2.178, -10.534], [-1.283, 2.179, -10.539], [-5.038, 0.0, -10.531], [-2.523, 2.91, -10.009], [-0.006, 2.907, -10.026], [-3.776, 0.728, -10.025], [-1.258, 0.731, -10.015], [-5.039, -1.454, -10.008], [-2.528, 2.913, -8.471], [-5.042, -1.457, -8.474], [-0.013, 2.91, -8.482], [-1.262, 0.732, -8.475], [-3.776, 0.731, -8.482], [-3.787, -0.72, -7.963], [-2.52, 1.458, -7.964], [-5.042, 1.45, -7.968], [-6.296, -0.723, -7.963], [-1.267, 3.64, -7.964], [-3.78, -0.729, -6.421], [-2.518, 1.456, -6.422], [-5.039, 1.457, -6.425], [-6.296, -0.724, -6.42], [-1.265, 3.635, -6.422], [-6.299, 2.181, -5.91], [-1.259, 2.182, -5.905], [-2.523, 0.003, -5.907], [-3.778, 2.178, -5.906], [-5.036, 0.004, -5.911], [-1.258, 2.181, -4.364], [0.001, -0.001, -4.368], [-2.52, -0.002, -4.364], [-3.776, 2.184, -4.364], [-5.037, -0.002, -4.37], [-5.036, -1.454, -3.854], [-2.515, 2.906, -3.851], [-3.779, 0.729, -3.857], [0.002, 2.906, -3.854], [-1.258, 0.726, -3.856], [-5.036, -1.454, -2.313], [-2.518, 2.907, -2.313], [-3.777, 0.727, -2.313], [0.0, 2.907, -2.313], [-1.259, 0.727, -2.313], [-3.777, -0.727, -1.799], [-1.259, 3.634, -1.799], [-2.518, 1.454, -1.799], [-5.036, 1.454, -1.799], [0.0, 1.454, -1.799], [-3.777, -0.727, -0.257], [-1.259, 3.634, -0.257], [-2.518, 1.454, -0.257], [-5.036, 1.454, -0.257], [0.0, 1.454, -0.257], [-2.518, 0.0, 0.257], [0.0, 4.361, 0.257], [-1.259, 2.18, 0.257], [-3.777, 2.18, 0.257], [-5.036, 0.0, 0.257], [-2.518, 0.0, 1.799], [0.0, 4.361, 1.799], [-1.259, 2.18, 1.799], [-3.777, 2.18, 1.799], [-5.036, 0.0, 1.799], [-1.259, 0.727, 2.313], [-5.036, -1.454, 2.313], [0.0, 2.907, 2.313], [-2.518, 2.907, 2.313], [-3.777, 0.727, 2.313], [-1.26, 0.725, 3.856], [-5.035, -1.454, 3.856], [0.001, 2.905, 3.853], [-2.519, 2.909, 3.854], [-3.773, 0.729, 3.856], [-2.515, 1.457, 4.368], [-1.257, 3.63, 4.366], [-6.295, -0.728, 4.368], [-5.035, 1.452, 4.364], [-3.776, -0.725, 4.368], [-6.295, -0.732, 5.91], [-1.264, 3.634, 5.909], [-5.033, 1.454, 5.905], [-2.518, 1.452, 5.91], [-3.785, -0.728, 5.911], [-5.042, 0.003, 6.424], [-3.776, 2.179, 6.423], [-6.294, -2.187, 6.419], [-2.523, -0.002, 6.421], [-1.259, 2.179, 6.42], [-6.296, 2.178, 7.964], [-3.777, 2.181, 7.964], [-5.04, -0.002, 7.965], [-2.525, 0.001, 7.965], [-1.26, 2.17, 7.964], [-6.3, 0.724, 8.476], [-5.036, -1.456, 8.476], [-2.516, 2.908, 8.474], [-3.785, 0.728, 8.478], [-1.259, 0.718, 8.485], [-2.518, 2.905, 10.009], [-0.006, 2.904, 10.016], [-5.034, -1.454, 10.013], [-3.786, 0.727, 10.022], [-1.253, 0.724, 10.029], [-2.519, 1.45, 10.525], [-5.059, 1.458, 10.537], [-3.772, -0.729, 10.531], [-1.268, 3.629, 10.537], [-6.273, -0.724, 10.542], [-2.511, 1.41, 11.905], [-5.098, 1.492, 11.927], [-6.234, -0.691, 11.936], [-1.305, 3.607, 11.934], [-3.747, -0.748, 11.931], [-2.552, 2.671, 13.216], [-4.746, 0.235, 13.246], [-0.41, 0.267, 13.279], [-2.576, 0.43, 14.838], [-4.64, 2.444, 14.855], [-0.493, 2.464, 14.854], [-4.675, 0.264, 16.142], [-0.468, 0.286, 16.145], [-2.57, 2.608, 16.149], [-0.473, 2.495, 17.676], [-4.671, 2.491, 17.677], [-2.573, 0.348, 17.673], [-4.67, 0.317, 19.44], [-2.573, 2.514, 19.438], [-0.476, 0.32, 19.439], [-0.476, 2.502, 20.948], [-4.672, 2.492, 20.948], [-2.574, 0.336, 20.949], [-4.673, 0.31, 22.247], [-2.574, 2.514, 22.248], [-0.476, 0.326, 22.248], [-0.476, 2.508, 23.758], [-4.674, 2.493, 23.759], [-2.576, 0.328, 23.756], [-4.672, 0.299, 25.527], [-2.575, 2.514, 25.521], [-0.479, 0.334, 25.524]]}}, {"contact_face": "(001)", "contact_strains_percent": [3.4, -0.5], "area_angstrom2": 49.4, "formula": "C198Cu30O18Ti30", "electron_barrier_eV": 3.23, "hole_barrier_eV": 2.07, "interface_energy_J_per_m2": -6.73, "k_mesh": [6, 2, 1], "largest_force_eV_per_angstrom": 0.342, "relaxation_settled": true, "thickest_mixed_layer_angstrom": 0.0, "contact_atoms": 60, "contact_atoms_over_3.6_angstrom_from_the_semiconductors": 50, "structure_from_the_learned_potential": {"lattice_angstrom": [[0.0, 4.361, 0.0], [-11.33, -2.18, 0.0], [-4.047, -0.734, 42.373]], "species": ["Cu", "Cu", "Cu", "Cu", "Cu", "Cu", "Cu", "Cu", "Cu", "Cu", "Ti", "Ti", "Ti", "Ti", "Ti", "O", "O", "O", "O", "O", "O", "O", "O", "O", "C", "C", "C", "C", "C", "C", "C", "C", "C", "C", "C", "C", "C", "C", "C", "C", "C", "C", "C", "C", "C", "C", "C", "C", "C", "C", "C", "C", "C", "C", "C", "C", "C", "C", "C", "C", "C", "C", "C", "C", "C", "C", "C", "C", "C", "C", "C", "C", "C", "C", "C", "C", "C", "C", "C", "C", "C", "C", "C", "C", "C", "C", "C", "C", "C", "C", "C", "C", "C", "C", "C", "C", "C", "C", "C", "C", "C", "C", "C", "C", "C", "C", "C", "C", "C", "C", "C", "C", "C", "C", "C", "C", "C", "C", "C", "C", "C", "C", "C", "C", "C", "C", "C", "C", "C", "C", "C", "C", "C", "C", "C", "C", "C", "C", "C", "C", "C", "C", "C", "C", "C", "C", "C", "C", "C", "C", "C", "C", "C", "C", "C", "C", "C", "C", "C", "C", "C", "C", "C", "C", "C", "C", "C", "C", "C", "C", "C", "C", "C", "C", "C", "C", "C", "C", "C", "C", "C", "C", "C", "C", "C", "C", "C", "C", "C", "C", "C", "C", "C", "C", "C", "C", "C", "C", "C", "C", "C", "C", "C", "C", "C", "C", "C", "C", "C", "C", "C", "C", "C", "C", "C", "C", "C", "C", "C", "C", "C", "C", "O", "O", "O", "O", "O", "O", "O", "O", "O", "Ti", "Ti", "Ti", "Ti", "Ti", "Cu", "Cu", "Cu", "Cu", "Cu", "Cu", "Cu", "Cu", "Cu", "Cu", "Ti", "Ti", "Ti", "Ti", "Ti", "Ti", "Ti", "Ti", "Ti", "Ti", "Cu", "Cu", "Cu", "Cu", "Cu", "Cu", "Cu", "Cu", "Cu", "Cu", "Ti", "Ti", "Ti", "Ti", "Ti", "Ti", "Ti", "Ti", "Ti", "Ti"], "cartesian_positions_angstrom": [[-8.341, -0.997, -15.998], [-10.556, 1.183, -15.999], [-1.537, 0.971, -15.978], [-6.012, 0.97, -15.972], [-3.791, 3.425, -15.948], [-8.272, 1.201, -14.8], [-10.62, -0.982, -14.8], [-1.498, 3.122, -14.787], [-6.083, 3.121, -14.785], [-3.77, 1.279, -14.768], [-10.472, 1.184, -13.243], [-8.441, -0.991, -13.237], [-1.402, 0.967, -13.187], [-6.163, 0.967, -13.185], [-3.784, 3.422, -13.167], [-5.022, 0.004, -11.952], [-2.542, 0.002, -11.953], [-0.075, 0.025, -11.948], [-7.491, 0.026, -11.95], [-9.994, -0.045, -11.938], [-8.898, 2.134, -11.935], [-1.23, 2.209, -11.904], [-6.328, 2.206, -11.899], [-3.783, 2.179, -11.889], [-0.018, 0.006, -10.535], [-5.035, -0.0, -10.528], [-7.541, 0.002, -10.536], [-2.523, 0.003, -10.531], [-10.054, -0.01, -10.538], [-8.838, 2.168, -10.536], [-1.249, 2.184, -10.517], [-6.306, 2.182, -10.511], [-3.775, 2.176, -10.507], [-11.323, 0.727, -10.025], [-7.567, 2.904, -10.024], [-1.264, 0.728, -10.014], [-10.08, -1.454, -10.017], [-2.513, 2.91, -10.008], [-8.809, 0.722, -10.02], [-6.297, 0.722, -10.012], [-3.779, 0.724, -10.01], [-5.04, 2.905, -10.005], [-11.322, 0.729, -8.479], [-2.521, 2.91, -8.469], [-10.078, -1.455, -8.477], [-1.262, 0.722, -8.476], [-7.56, -1.454, -8.478], [-8.812, 0.719, -8.478], [-3.773, 0.726, -8.471], [-6.298, 0.724, -8.473], [-5.039, 2.906, -8.465], [-1.259, 3.63, -7.962], [-10.068, 1.455, -7.96], [-11.334, -0.727, -7.963], [-2.515, 1.454, -7.959], [-3.78, 3.636, -7.954], [-5.037, 1.446, -7.957], [-6.298, -0.728, -7.958], [-7.559, 1.452, -7.961], [-8.817, -0.732, -7.961], [-1.259, 3.631, -6.422], [-10.074, 1.455, -6.421], [0.006, 1.451, -6.422], [-2.521, 1.453, -6.42], [-3.774, 3.634, -6.416], [-7.555, 1.45, -6.421], [-6.297, -0.728, -6.42], [-5.04, 1.447, -6.418], [-8.811, -0.732, -6.422], [-8.814, 2.176, -5.906], [-0.004, 4.36, -5.904], [-1.257, 2.175, -5.91], [-10.066, 0.001, -5.907], [-2.516, -0.0, -5.903], [-7.555, -0.002, -5.905], [-6.297, 2.179, -5.907], [-3.783, 2.178, -5.907], [-5.036, -0.006, -5.906], [-8.81, 2.182, -4.366], [-11.329, -2.182, -4.363], [-1.257, 2.181, -4.368], [-10.069, -0.002, -4.364], [-7.555, -0.001, -4.366], [-2.521, -0.001, -4.364], [-3.777, 2.18, -4.366], [-6.297, 2.177, -4.365], [-5.036, 0.0, -4.365], [-5.038, 2.906, -3.852], [-2.518, 2.906, -3.85], [-3.778, 0.726, -3.849], [0.002, 2.906, -3.85], [-1.261, 0.726, -3.853], [-8.812, 0.73, -3.851], [-10.07, -1.456, -3.851], [-6.297, 0.723, -3.849], [-7.554, -1.453, -3.85], [-5.036, 2.907, -2.313], [-2.518, 2.907, -2.313], [-3.777, 0.727, -2.313], [0.0, 2.907, -2.313], [-1.259, 0.727, -2.313], [-8.812, 0.727, -2.313], [-10.071, -1.454, -2.313], [-6.294, 0.727, -2.313], [-7.553, -1.454, -2.313], [-3.777, -0.727, -1.799], [-1.259, 3.634, -1.799], [-2.518, 1.454, -1.799], [-10.071, 1.454, -1.799], [0.0, 1.454, -1.799], [-7.553, 1.454, -1.799], [-8.812, -0.727, -1.799], [-5.036, 1.454, -1.799], [-6.294, -0.727, -1.799], [-3.777, -0.727, -0.257], [-1.259, 3.634, -0.257], [-2.518, 1.454, -0.257], [-10.071, 1.454, -0.257], [0.0, 1.454, -0.257], [-7.553, 1.454, -0.257], [-8.812, -0.727, -0.257], [-5.036, 1.454, -0.257], [-6.294, -0.727, -0.257], [-2.518, 0.0, 0.257], [0.0, 4.361, 0.257], [-1.259, 2.18, 0.257], [-8.812, 2.18, 0.257], [-10.071, 0.0, 0.257], [-6.294, 2.18, 0.257], [-7.553, 0.0, 0.257], [-3.777, 2.18, 0.257], [-5.036, 0.0, 0.257], [-2.518, 0.0, 1.799], [0.0, 4.361, 1.799], [-1.259, 2.18, 1.799], [-8.812, 2.18, 1.799], [-10.071, 0.0, 1.799], [-6.294, 2.18, 1.799], [-7.553, 0.0, 1.799], [-3.777, 2.18, 1.799], [-5.036, 0.0, 1.799], [-1.259, 0.727, 2.313], [-10.071, -1.454, 2.313], [0.0, 2.907, 2.313], [-7.553, -1.454, 2.313], [-8.812, 0.727, 2.313], [-5.036, 2.907, 2.313], [-6.294, 0.727, 2.313], [-2.518, 2.907, 2.313], [-3.777, 0.727, 2.313], [-1.26, 0.728, 3.851], [-10.069, -1.455, 3.852], [-0.003, 2.907, 3.849], [-7.552, -1.453, 3.851], [-8.812, 0.727, 3.849], [-5.035, 2.908, 3.851], [-6.293, 0.724, 3.851], [-2.519, 2.904, 3.851], [-3.778, 0.726, 3.851], [-6.293, -0.728, 4.366], [-2.52, 1.451, 4.366], [0.0, 1.454, 4.361], [-8.811, -0.726, 4.362], [-1.262, 3.634, 4.361], [-3.775, -0.728, 4.364], [-10.072, 1.451, 4.361], [-5.037, 1.453, 4.362], [-7.551, 1.453, 4.361], [-11.327, -0.729, 5.901], [-6.295, -0.724, 5.906], [-1.264, 3.631, 5.902], [-2.521, 1.459, 5.907], [-8.813, -0.731, 5.901], [-3.775, 3.633, 5.906], [-10.072, 1.456, 5.902], [-7.548, 1.452, 5.902], [-5.039, 1.449, 5.904], [-2.518, 0.004, 6.416], [-11.335, 2.178, 6.413], [-10.069, 0.001, 6.412], [-8.808, 2.176, 6.413], [-1.257, 2.178, 6.415], [-3.785, 2.179, 6.419], [-7.555, -0.001, 6.415], [-5.033, -0.004, 6.42], [-6.292, 2.183, 6.416], [-2.52, 0.002, 7.957], [-10.07, 0.002, 7.95], [-11.33, -2.183, 7.952], [-1.266, 2.18, 7.952], [-8.815, 2.181, 7.952], [-7.548, -0.002, 7.953], [-6.294, 2.181, 7.957], [-3.777, 2.178, 7.959], [-5.04, -0.002, 7.961], [-0.004, 2.9, 8.462], [-10.073, -1.45, 8.464], [-1.256, 0.729, 8.464], [-2.524, 2.908, 8.469], [-8.808, 0.724, 8.462], [-7.557, -1.453, 8.466], [-6.292, 0.728, 8.475], [-5.038, 2.904, 8.472], [-3.777, 0.724, 8.473], [-11.333, 0.725, 10.0], [-1.255, 0.727, 10.002], [-10.072, -1.452, 10.004], [-8.809, 0.726, 10.003], [-2.527, 2.907, 10.011], [-7.559, -1.453, 10.005], [-6.287, 0.727, 10.016], [-3.771, 0.724, 10.019], [-5.044, 2.904, 10.018], [-10.071, 1.45, 10.499], [-1.267, 3.64, 10.505], [-7.544, 1.461, 10.51], [-11.326, -0.729, 10.524], [-8.818, -0.73, 10.523], [-6.311, -0.724, 10.527], [-3.798, 3.625, 10.528], [-5.015, 1.446, 10.532], [-2.502, 1.456, 10.526], [-10.071, 1.445, 11.882], [-1.283, 3.652, 11.889], [-7.527, 1.477, 11.895], [-3.858, 3.587, 11.93], [-4.948, 1.406, 11.934], [-6.363, -0.708, 11.94], [-8.837, -0.733, 11.946], [-11.312, -0.731, 11.947], [-2.454, 1.47, 11.942], [-10.078, -1.678, 13.164], [-1.138, 2.412, 13.168], [-7.697, 0.232, 13.173], [-3.422, 0.461, 13.233], [-5.454, 2.624, 13.249], [-10.021, 0.53, 14.768], [-1.121, 0.212, 14.781], [-5.596, 0.448, 14.798], [-7.833, 2.386, 14.789], [-3.23, 2.654, 14.803], [-10.149, -1.684, 15.945], [-0.948, 2.423, 15.956], [-5.537, 2.611, 16.001], [-7.817, 0.232, 15.984], [-3.355, 0.456, 16.003], [-7.834, 2.5, 17.427], [-5.571, 0.392, 17.45], [-1.04, 0.331, 17.422], [-10.083, 0.402, 17.424], [-3.28, 2.588, 17.438], [-5.564, 2.558, 19.147], [-3.295, 0.397, 19.145], [-10.099, -1.806, 19.138], [-7.834, 0.353, 19.143], [-1.02, 2.542, 19.139], [-7.832, 2.542, 20.55], [-5.565, 0.367, 20.549], [-1.034, 0.365, 20.548], [-10.089, 0.37, 20.549], [-3.287, 2.586, 20.548], [-5.562, 2.54, 21.822], [-3.302, 0.405, 21.824], [-10.097, -1.818, 21.821], [-7.827, 0.372, 21.823], [-1.022, 2.554, 21.822], [-7.829, 2.557, 23.232], [-5.569, 0.356, 23.23], [-1.029, 0.382, 23.226], [-10.086, 0.355, 23.23], [-3.297, 2.575, 23.226], [-5.565, 2.509, 24.944], [-3.306, 0.406, 24.93], [-10.097, -1.853, 24.945], [-7.828, 0.41, 24.948], [-1.021, 2.582, 24.932]]}, "structure_relaxed_in_r2scan": {"lattice_angstrom": [[0.0, 4.361, 0.0], [-11.33, -2.18, 0.0], [-4.044, -0.732, 42.395]], "species": ["Cu", "Cu", "Cu", "Cu", "Cu", "Cu", "Cu", "Cu", "Cu", "Cu", "Ti", "Ti", "Ti", "Ti", "Ti", "O", "O", "O", "O", "O", "O", "O", "O", "O", "C", "C", "C", "C", "C", "C", "C", "C", "C", "C", "C", "C", "C", "C", "C", "C", "C", "C", "C", "C", "C", "C", "C", "C", "C", "C", "C", "C", "C", "C", "C", "C", "C", "C", "C", "C", "C", "C", "C", "C", "C", "C", "C", "C", "C", "C", "C", "C", "C", "C", "C", "C", "C", "C", "C", "C", "C", "C", "C", "C", "C", "C", "C", "C", "C", "C", "C", "C", "C", "C", "C", "C", "C", "C", "C", "C", "C", "C", "C", "C", "C", "C", "C", "C", "C", "C", "C", "C", "C", "C", "C", "C", "C", "C", "C", "C", "C", "C", "C", "C", "C", "C", "C", "C", "C", "C", "C", "C", "C", "C", "C", "C", "C", "C", "C", "C", "C", "C", "C", "C", "C", "C", "C", "C", "C", "C", "C", "C", "C", "C", "C", "C", "C", "C", "C", "C", "C", "C", "C", "C", "C", "C", "C", "C", "C", "C", "C", "C", "C", "C", "C", "C", "C", "C", "C", "C", "C", "C", "C", "C", "C", "C", "C", "C", "C", "C", "C", "C", "C", "C", "C", "C", "C", "C", "C", "C", "C", "C", "C", "C", "C", "C", "C", "C", "C", "C", "C", "C", "C", "C", "C", "C", "C", "C", "C", "C", "C", "C", "O", "O", "O", "O", "O", "O", "O", "O", "O", "Ti", "Ti", "Ti", "Ti", "Ti", "Cu", "Cu", "Cu", "Cu", "Cu", "Cu", "Cu", "Cu", "Cu", "Cu", "Ti", "Ti", "Ti", "Ti", "Ti", "Ti", "Ti", "Ti", "Ti", "Ti", "Cu", "Cu", "Cu", "Cu", "Cu", "Cu", "Cu", "Cu", "Cu", "Cu", "Ti", "Ti", "Ti", "Ti", "Ti", "Ti", "Ti", "Ti", "Ti", "Ti"], "cartesian_positions_angstrom": [[-8.332, -1.02, -16.035], [-10.565, 1.159, -16.034], [-1.521, 1.018, -15.997], [-6.034, 1.018, -15.994], [-3.789, 3.378, -15.969], [-8.303, 1.174, -14.803], [-10.589, -1.009, -14.802], [-1.483, 3.173, -14.771], [-6.093, 3.173, -14.77], [-3.772, 1.22, -14.764], [-10.452, 1.195, -13.258], [-8.447, -0.981, -13.255], [-1.372, 0.943, -13.198], [-6.189, 0.944, -13.198], [-3.779, 3.444, -13.161], [-5.015, 0.004, -11.952], [-2.54, 0.001, -11.949], [-0.079, 0.016, -11.941], [-7.478, 0.016, -11.941], [-10.004, -0.053, -11.94], [-8.881, 2.128, -11.939], [-1.238, 2.211, -11.911], [-6.308, 2.213, -11.912], [-3.779, 2.158, -11.899], [-0.014, 0.001, -10.55], [-5.03, 0.004, -10.547], [-7.536, 0.008, -10.548], [-2.522, -0.0, -10.544], [-10.046, -0.008, -10.553], [-8.834, 2.177, -10.552], [-1.249, 2.178, -10.539], [-6.3, 2.183, -10.542], [-3.778, 2.183, -10.531], [-11.322, 0.727, -10.034], [-7.557, 2.912, -10.036], [-1.264, 0.723, -10.024], [-10.079, -1.456, -10.027], [-2.513, 2.907, -10.02], [-8.805, 0.727, -10.028], [-6.285, 0.73, -10.024], [-3.776, 0.726, -10.024], [-5.037, 2.914, -10.02], [-11.327, 0.727, -8.487], [-2.51, 2.912, -8.481], [-10.069, -1.452, -8.486], [-1.262, 0.734, -8.481], [-7.563, -1.454, -8.487], [-8.811, 0.735, -8.484], [-3.782, 0.729, -8.479], [-6.288, 0.725, -8.481], [-5.04, 2.915, -8.483], [-1.255, 3.642, -7.966], [-10.074, 1.456, -7.972], [-11.324, -0.726, -7.97], [-2.522, 1.457, -7.967], [-3.776, 3.632, -7.964], [-5.037, 1.461, -7.966], [-6.301, -0.725, -7.97], [-7.55, 1.453, -7.971], [-8.812, -0.719, -7.972], [-1.258, 3.636, -6.422], [-10.071, 1.457, -6.429], [-0.003, 1.456, -6.428], [-2.515, 1.456, -6.426], [-3.78, 3.637, -6.422], [-7.554, 1.458, -6.429], [-6.297, -0.722, -6.426], [-5.035, 1.458, -6.426], [-8.816, -0.722, -6.428], [-8.814, 2.185, -5.911], [-0.0, 4.364, -5.914], [-1.259, 2.183, -5.907], [-10.074, 0.005, -5.913], [-2.519, 0.002, -5.912], [-7.556, 0.003, -5.914], [-6.295, 2.186, -5.91], [-3.775, 2.182, -5.908], [-5.038, 0.005, -5.91], [-8.812, 2.182, -4.371], [-11.334, -2.179, -4.374], [-1.26, 2.18, -4.368], [-10.071, 0.0, -4.373], [-7.556, 0.001, -4.372], [-2.518, -0.003, -4.37], [-3.778, 2.181, -4.368], [-6.293, 2.184, -4.371], [-5.038, 0.001, -4.368], [-5.036, 2.91, -3.856], [-2.519, 2.903, -3.856], [-3.774, 0.727, -3.853], [-0.0, 2.909, -3.858], [-1.262, 0.729, -3.854], [-8.815, 0.729, -3.854], [-10.073, -1.454, -3.858], [-6.296, 0.727, -3.855], [-7.551, -1.451, -3.858], [-5.036, 2.907, -2.313], [-2.518, 2.907, -2.313], [-3.777, 0.727, -2.313], [0.0, 2.907, -2.313], [-1.259, 0.727, -2.313], [-8.812, 0.727, -2.313], [-10.071, -1.454, -2.313], [-6.294, 0.727, -2.313], [-7.553, -1.454, -2.313], [-3.777, -0.727, -1.799], [-1.259, 3.634, -1.799], [-2.518, 1.454, -1.799], [-10.071, 1.454, -1.799], [0.0, 1.454, -1.799], [-7.553, 1.454, -1.799], [-8.812, -0.727, -1.799], [-5.036, 1.454, -1.799], [-6.294, -0.727, -1.799], [-3.777, -0.727, -0.257], [-1.259, 3.634, -0.257], [-2.518, 1.454, -0.257], [-10.071, 1.454, -0.257], [0.0, 1.454, -0.257], [-7.553, 1.454, -0.257], [-8.812, -0.727, -0.257], [-5.036, 1.454, -0.257], [-6.294, -0.727, -0.257], [-2.518, 0.0, 0.257], [0.0, 4.361, 0.257], [-1.259, 2.18, 0.257], [-8.812, 2.18, 0.257], [-10.071, 0.0, 0.257], [-6.294, 2.18, 0.257], [-7.553, 0.0, 0.257], [-3.777, 2.18, 0.257], [-5.036, 0.0, 0.257], [-2.518, 0.0, 1.799], [0.0, 4.361, 1.799], [-1.259, 2.18, 1.799], [-8.812, 2.18, 1.799], [-10.071, 0.0, 1.799], [-6.294, 2.18, 1.799], [-7.553, 0.0, 1.799], [-3.777, 2.18, 1.799], [-5.036, 0.0, 1.799], [-1.259, 0.727, 2.313], [-10.071, -1.454, 2.313], [0.0, 2.907, 2.313], [-7.553, -1.454, 2.313], [-8.812, 0.727, 2.313], [-5.036, 2.907, 2.313], [-6.294, 0.727, 2.313], [-2.518, 2.907, 2.313], [-3.777, 0.727, 2.313], [-1.26, 0.73, 3.852], [-10.07, -1.454, 3.852], [-0.003, 2.907, 3.857], [-7.556, -1.454, 3.854], [-8.813, 0.73, 3.858], [-5.036, 2.907, 3.854], [-6.293, 0.726, 3.855], [-2.516, 2.908, 3.855], [-3.779, 0.725, 3.854], [-6.296, -0.73, 4.368], [-2.519, 1.452, 4.369], [0.001, 1.453, 4.369], [-8.815, -0.726, 4.369], [-1.261, 3.638, 4.368], [-3.776, -0.728, 4.368], [-10.072, 1.452, 4.367], [-5.037, 1.454, 4.37], [-7.551, 1.456, 4.369], [-11.329, -0.726, 5.908], [-6.294, -0.728, 5.909], [-1.258, 3.633, 5.91], [-2.518, 1.451, 5.91], [-8.813, -0.728, 5.909], [-3.776, 3.633, 5.909], [-10.071, 1.452, 5.907], [-7.553, 1.455, 5.909], [-5.034, 1.451, 5.91], [-2.518, -0.002, 6.427], [-11.331, 2.181, 6.423], [-10.071, -0.0, 6.42], [-8.814, 2.18, 6.426], [-1.26, 2.179, 6.422], [-3.776, 2.178, 6.426], [-7.553, -0.0, 6.422], [-5.035, -0.004, 6.428], [-6.292, 2.179, 6.427], [-2.518, -0.004, 7.968], [-10.069, -0.004, 7.96], [-11.33, -2.182, 7.965], [-1.261, 2.182, 7.965], [-8.811, 2.18, 7.967], [-7.552, -0.002, 7.965], [-6.292, 2.176, 7.97], [-3.781, 2.176, 7.973], [-5.031, -0.002, 7.973], [0.002, 2.904, 8.477], [-10.071, -1.454, 8.476], [-1.257, 0.726, 8.477], [-2.526, 2.904, 8.486], [-8.812, 0.725, 8.478], [-7.554, -1.455, 8.478], [-6.288, 0.723, 8.483], [-5.042, 2.904, 8.489], [-3.77, 0.723, 8.489], [-11.331, 0.723, 10.017], [-1.255, 0.73, 10.021], [-10.071, -1.455, 10.018], [-8.815, 0.722, 10.017], [-2.528, 2.904, 10.029], [-7.56, -1.453, 10.02], [-6.286, 0.723, 10.027], [-3.77, 0.725, 10.037], [-5.043, 2.904, 10.037], [-10.072, 1.456, 10.53], [-1.267, 3.634, 10.529], [-7.547, 1.452, 10.528], [-11.323, -0.729, 10.538], [-8.821, -0.729, 10.54], [-6.314, -0.728, 10.547], [-3.799, 3.629, 10.564], [-5.015, 1.448, 10.563], [-2.503, 1.454, 10.548], [-10.074, 1.434, 11.899], [-1.274, 3.668, 11.897], [-7.536, 1.485, 11.897], [-3.845, 3.581, 11.95], [-4.966, 1.404, 11.95], [-6.365, -0.714, 11.94], [-8.849, -0.725, 11.945], [-11.301, -0.724, 11.944], [-2.452, 1.465, 11.941], [-10.08, -1.654, 13.179], [-1.16, 2.388, 13.167], [-7.668, 0.207, 13.17], [-3.431, 0.482, 13.265], [-5.423, 2.648, 13.276], [-10.039, 0.487, 14.756], [-1.105, 0.264, 14.765], [-5.58, 0.444, 14.801], [-7.795, 2.44, 14.772], [-3.251, 2.633, 14.803], [-10.117, -1.718, 15.968], [-0.977, 2.468, 15.974], [-5.533, 2.609, 16.034], [-7.817, 0.282, 15.992], [-3.336, 0.437, 16.033], [-7.829, 2.531, 17.461], [-5.566, 0.396, 17.479], [-1.029, 0.355, 17.456], [-10.086, 0.398, 17.46], [-3.28, 2.581, 17.471], [-5.56, 2.567, 19.148], [-3.288, 0.393, 19.147], [-10.096, -1.796, 19.14], [-7.831, 0.367, 19.146], [-1.018, 2.549, 19.142], [-7.831, 2.553, 20.563], [-5.564, 0.379, 20.561], [-1.029, 0.373, 20.561], [-10.087, 0.379, 20.561], [-3.285, 2.575, 20.561], [-5.562, 2.552, 21.828], [-3.3, 0.394, 21.829], [-10.092, -1.807, 21.826], [-7.825, 0.379, 21.828], [-1.02, 2.559, 21.828], [-7.826, 2.565, 23.249], [-5.567, 0.367, 23.247], [-1.027, 0.386, 23.242], [-10.083, 0.367, 23.244], [-3.298, 2.571, 23.244], [-5.564, 2.532, 24.93], [-3.303, 0.396, 24.919], [-10.091, -1.828, 24.927], [-7.826, 0.398, 24.932], [-1.019, 2.575, 24.918]]}}], "run_times": ["structure search with the learned potential PET-MAD, 2 runs (156 to 276 atoms): 1,033 to 2,661 s each on 16 vCPUs (AMD EPYC).", "r²SCAN relaxation in our DFT code, 2 runs (156 to 276 atoms): 186 to 1,200 s each on 16 vCPUs (Intel Xeon).", "r²SCAN single point in our DFT code, 2 runs (156 to 276 atoms): 479 to 1,844 s each on 16 vCPUs (AMD EPYC)."]}